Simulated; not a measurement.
{"formula": "NiRuGe4", "space_group": "I4/mcm", "property": "Bader charges", "method": {"name": "r²SCAN, with Bader's analysis of the density", "program": "our DFT code", "known_error": "In our tests on over 100 crystals, our DFT code's and VASP's mean charges of an element differed by 0.01 e in the median, and by about 0.3 e at most, in perchlorates, where our DFT code's match a calculation with all the electrons."}, "notes": ["A Bader charge is not an oxidation state: in a salt it's usually smaller, and in an alloy it also counts how the atoms share the space.", "Our own script averages the atoms' charges, and gives any maximum of the density on a bond between two like atoms of a non-metal or metalloid to those atoms.", "Electrons between the atoms, as in an electride, count as an atom's unless the density has a maximum there."], "structure": {"cell": {"a": 5.862, "c": 10.49}, "sites": [["Ni", "4c", 0, 0, 0], ["Ru", "4a", 0, 0, 0.25], ["Ge", "16l", 0.1528, 0.6528, 0.1268]], "relaxed_in": "r²SCAN", "starting_structure": "a calculated one from the Alexandria database"}, "values": {"mean_charges_e": {"Ni": -0.07, "Ru": -0.5, "Ge": 0.14}, "mean_basin_volumes_Å3": {"Ni": 12.0, "Ru": 15.9, "Ge": 15.6}}, "ground_state": {"method": "r²SCAN", "program": "our DFT code", "energy_above_hull_meV_per_atom": 136, "magnetic_order": "none"}, "run_times": {"this_property": ["Our DFT code, r²SCAN single point with Bader charges (12 atoms, 600 k-points): 72 s on 4 vCPUs (Intel Xeon)."]}}